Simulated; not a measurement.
{"formula": "Cs2VI2Br4", "space_group": "I4/mmm", "property": "magnetic ground state among collinear orders", "method": {"name": "r²SCAN+U+rVV10 (U = 1 eV on V)", "program": "dft", "known_error": "On oxides and halides with a U in our tests, it told rightly whether a magnet has a net moment or is an antiferromagnet in 158 of 184, missed measured ordered moments by 0.3 μB on average, and gave an order to 10 of 11 that really have none. Its competing phases and elements may have used any of our builds. Put on one zero, their energies agreed within 0.13 meV per atom in nine of ten, but about one magnetic run in fifty ended in another state."}, "notes": ["The moments are spins alone, and a site's is that within a sphere whose radius is about 0.4 of its atom's shortest bond.", "The values with spin–orbit coupling rest on a further run, with no atom moved and the spins started along c. All the others leave it out.", "The ground state's two gaps alone don't show whether spin–orbit coupling has inverted the bands.", "In our tests on five chlorides and bromides, the gap in r²SCAN with a U was up to 1.5 eV too narrow.", "With spin–orbit coupling a gap in r²SCAN+U+rVV10 is usually too narrow, unless the bands are inverted, so it needn't be nearer the real one than the gap without.", "A U can give moments to a compound with one d electron that really has none, as it does the metal SrVO₃, and VO₂, whose ions really pair."], "caution": "Some of these results are doubtful; see the notes after them.", "values": {"magnetic_order": "ferromagnetic", "kind_of_order_is_decided_in_this_method": false, "net_moment_μB_per_formula_unit": 1.0, "magnetisation_T": 0.036, "site_moments_μB": {"V": 1.12, "I": -0.03, "Br": -0.03}, "with_spin_orbit": {"sizes_of_spin_moments_μB": {"V": 1.15}, "net_spin_moment_μB_per_formula_unit": 1.02}, "without_it_on_the_same_k_points": {"sizes_of_spin_moments_μB": {"V": 1.12}, "net_spin_moment_μB_per_formula_unit": 1.0}, "list_of_orders": [{"order": "parallel spins", "energy_meV_per_magnetic_atom": 0}, {"order": "spins opposed in half of the V–V pairs at 7.65 Å", "energy_meV_per_magnetic_atom": 0.6}, {"order": "spins opposed in all of the V–V pairs at 7.65 Å", "energy_meV_per_magnetic_atom": 1.2}, {"order": "no moments", "energy_meV_per_magnetic_atom": 840}]}, "structure": {"cell": {"a": 7.772, "c": 10.653}, "sites": [["Cs", "4d", 0, 0.5, 0.25], ["V", "2a", 0, 0, 0], ["I", "4e", 0, 0, 0.2587], ["Br", "8h", 0.2257, 0.2257, 0]], "relaxed_in": "r²SCAN+U+rVV10 (U = 1 eV on V)", "starting_structure": "a calculated one from the Alexandria database"}, "ground_state": {"method": "r²SCAN+U+rVV10", "program": "dft", "energy_above_hull_meV_per_atom": 80}, "notes_on_the_results": {"notes": ["By their coarse meshes of k-points, the list's energies can be several meV off.", "The magnetic order is undecided, since the lowest states are too close to rank with confidence. One of them has opposed spins and no net moment, and the values are for another. The spins lie 7.7 Å or more apart and hardly couple, so they would be paramagnetic at all but the lowest temperatures.", "This is the lowest state found from four collinear starts. The list's distances and energies, per V, are from rougher runs with fewer k-points, on the structure relaxed from parallel spins. With the full k-points, and relaxed only where that promised a gain, the best other state lies 0.6 meV per V higher. The gap depends on the order: in r²SCAN+U+rVV10 and on the same k-points, another state, with opposed spins and no net moment, has a gap that is 0.13 eV wider.", "The electrons with a U may settle in several states, and this is the lowest that a search found in this cell. The orbitals with a U have less symmetry than the starting structure, and the atoms were free to follow. A run that starts from free atoms' orbitals, with high parallel spins, ends instead in a metal. That lies 21 meV per atom above the lowest state that a search of the orbitals finds, with both on a starting guess that a learned potential had relaxed and DFT hadn't."]}}